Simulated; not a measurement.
{"material": "Ge/AlAs on AlAs(110)", "family": "junctions between semiconductors of different families", "design": {"substrate": "AlAs", "face": "110", "first": "Ge", "second": "AlAs"}, "junction": "Ge/AlAs on AlAs(110)", "substrate": "AlAs", "face": "110", "method": "VASP. Each layer is strained to the substrate's lattice and relaxed in r²SCAN+rVV10. Its band edges are HSE06's, plus the shift that spin–orbit coupling gives the valence edge in r²SCAN. A superlattice of the two, relaxed in r²SCAN, lines them up. An alloy's conduction edge is the centre of its lowest unfolded valley.", "check_against_measurements": {"summary": "Against 14 measured junctions between families, the barrier for holes missed by 0.38 eV on average and by up to 0.75. Ten have germanium or its tin alloy as one side, six of them from one laboratory, and all ten steps came out too large in size. Only two join a III–V to a II–VI, and both came out about 0.2 eV too small. The other two, with silicon and copper chloride, came out 0.6 eV too small, and silicon-rich layers were left out of these rules after that was seen. Ten were measured on (001), where the offset depends on the interface's make-up, and all were calculated on (110). Barriers for electrons missed by 0.34 on average, their changes were no better than predicting none, and the gaps weren't scored.", "properties": {"barrier for holes": {"bar": "missed, with values 0.38 eV off on average against a bar of 0.34, though its error in a change is 0.17 where predicting no change has 0.49", "least_change_taken_as_resolved": "0.65 eV"}}, "failed": {"barrier for electrons": "an error in a change of 0.34 eV, against a bar of 0.17 and 0.33 for predicting no change"}}, "limits": "The atoms are at rest and the interfaces abrupt. Each layer is taken as coherent and uniform, whether or not it could be grown so. This method's gaps are mostly too small, by up to about 0.3 eV in cubic III–V compounds, 0.5 in cubic II–VI ones and 0.9 in ZnO, so it can close a narrow gap that is really open. Real interfaces between families mix and dope each other, which is left out.", "definition": "A barrier is the step in energy that a carrier meets in passing from the first layer into the second, as the mean of the superlattice's two interfaces. For electrons it is the second layer's conduction edge less the first's, and for holes the first layer's valence edge less the second's.", "barriers_eV": {"HSE06": {"electrons": 0.048, "holes": 1.284}, "HSE06 with spin–orbit coupling": {"electrons": 0.048, "holes": 1.275}}, "alignment_as_calculated": "of type I, with both carriers in the first layer, though its smaller barrier is near enough to zero for the method's error to change the type", "first_layer": {"material": "Ge", "cell": "four atoms", "unstrained_a_by_Vegards_law_A": 5.65, "mean_strain_in_plane_percent": 0.27, "strain_along_growth_axis_percent": -0.09, "mean_tensile_stress_in_plane_GPa": 0.4, "mean_bond_lengths_A": {"Ge–Ge": 2.45}, "band_gap_eV": {"HSE06": 0.758, "HSE06 with spin–orbit coupling": 0.67}, "HSE06_valleys_above_conduction_edge_eV": {"L": [0.0, 0.0, 0.04, 0.04], "Γ": [0.07], "Δ": [0.27, 0.27, 0.29], "X": [0.47, 0.47, 0.46]}, "r2SCAN_splitting_of_top_two_valence_bands_eV": 0.019, "structure_before_relaxing": {"cell_A": [[4.006, 0.0, 0.0], [0.0, 5.665, 0.0], [0.0, 0.0, 3.989]], "symbols": ["Ge", "Ge", "Ge", "Ge"], "positions_A": [[0.0, 0.0, 0.997], [0.0, 1.416, 2.992], [2.003, 2.832, 2.992], [2.003, 4.249, 0.997]]}, "structure_after_relaxing": {"cell_A": [[4.006, 0.0, 0.0], [0.0, 5.665, 0.0], [0.0, 0.0, 3.992]], "symbols": ["Ge", "Ge", "Ge", "Ge"], "positions_A": [[0.0, -0.001, 0.998], [-0.0, 1.417, 2.994], [2.003, 2.831, 2.994], [2.003, 4.25, 0.998]]}}, "second_layer": {"material": "AlAs", "cell": "four atoms", "unstrained_a_by_Vegards_law_A": 5.665, "mean_strain_in_plane_percent": 0.0, "strain_along_growth_axis_percent": 0.0, "mean_tensile_stress_in_plane_GPa": -0.0, "mean_bond_lengths_A": {"Al–As": 2.453}, "band_gap_eV": {"HSE06": 2.089, "HSE06 with spin–orbit coupling": 1.992}, "HSE06_valleys_above_conduction_edge_eV": {"X": [0.0, 0.0, 0.0], "Δ": [0.15, 0.15, 0.15], "Γ": [0.81], "L": [0.82, 0.82, 0.82, 0.82]}, "r2SCAN_splitting_of_top_two_valence_bands_eV": 0.0, "structure_before_relaxing": {"cell_A": [[4.006, 0.0, 0.0], [0.0, 5.665, 0.0], [0.0, 0.0, 4.006]], "symbols": ["Al", "As", "Al", "As"], "positions_A": [[0.0, 0.0, 1.001], [0.0, 1.416, 3.004], [2.003, 2.832, 3.004], [2.003, 4.249, 1.001]]}, "structure_after_relaxing": {"cell_A": [[4.006, 0.0, 0.0], [0.0, 5.665, 0.0], [0.0, 0.0, 4.006]], "symbols": ["Al", "As", "Al", "As"], "positions_A": [[0.0, 0.0, 1.001], [0.0, 1.416, 3.004], [2.003, 2.832, 3.004], [2.003, 4.249, 1.001]]}}, "superlattice_before_relaxing": {"cell_A": [[4.006, 0.0, 0.0], [0.0, 5.665, 0.0], [0.0, 0.0, 31.99]], "symbols": ["Ge", "Ge", "Ge", "Ge", "Ge", "Ge", "Ge", "Ge", "Ge", "Ge", "Ge", "Ge", "Ge", "Ge", "Ge", "Ge", "Al", "As", "Al", "As", "Al", "As", "Al", "As", "Al", "As", "Al", "As", "Al", "As", "Al", "As"], "positions_A": [[0.0, 5.664, 0.998], [0.0, 1.417, 2.994], [2.003, 2.831, 2.994], [2.003, 4.25, 0.998], [0.0, 5.664, 4.99], [0.0, 1.417, 6.985], [2.003, 2.831, 6.985], [2.003, 4.25, 4.99], [0.0, 5.664, 8.981], [0.0, 1.417, 10.977], [2.003, 2.831, 10.977], [2.003, 4.25, 8.981], [0.0, 5.664, 12.973], [0.0, 1.417, 14.969], [2.003, 2.831, 14.969], [2.003, 4.25, 12.973], [0.0, -0.0, 16.968], [0.0, 1.416, 18.971], [2.003, 2.832, 18.971], [2.003, 4.249, 16.968], [0.0, -0.0, 20.974], [0.0, 1.416, 22.977], [2.003, 2.832, 22.977], [2.003, 4.249, 20.974], [0.0, -0.0, 24.98], [0.0, 1.416, 26.983], [2.003, 2.832, 26.983], [2.003, 4.249, 24.98], [0.0, -0.0, 28.986], [0.0, 1.416, 30.988], [2.003, 2.832, 30.988], [2.003, 4.249, 28.986]]}, "superlattice_after_relaxing": {"cell_A": [[4.006, 0.0, 0.0], [0.0, 5.665, 0.0], [0.0, 0.0, 31.99]], "symbols": ["Ge", "Ge", "Ge", "Ge", "Ge", "Ge", "Ge", "Ge", "Ge", "Ge", "Ge", "Ge", "Ge", "Ge", "Ge", "Ge", "Al", "As", "Al", "As", "Al", "As", "Al", "As", "Al", "As", "Al", "As", "Al", "As", "Al", "As"], "positions_A": [[0.0, 5.685, 1.043], [0.0, 1.517, 2.985], [2.003, 2.932, 2.998], [2.003, 4.275, 0.956], [0.0, 5.75, 4.979], [0.0, 1.502, 6.979], [2.003, 2.916, 6.994], [2.003, 4.335, 4.998], [0.0, 5.749, 8.976], [-0.0, 1.502, 10.97], [2.003, 2.917, 10.99], [2.003, 4.334, 8.991], [-0.0, 5.764, 12.97], [0.0, 1.442, 15.01], [2.003, 2.852, 14.925], [2.003, 4.349, 12.983], [0.0, -0.044, 16.974], [0.0, 1.333, 19.002], [2.003, 2.741, 18.98], [2.003, 4.194, 16.995], [0.0, -0.081, 20.993], [-0.0, 1.34, 22.987], [2.003, 2.754, 22.972], [2.003, 4.171, 20.973], [-0.0, -0.079, 24.982], [-0.0, 1.339, 26.982], [2.003, 2.752, 26.962], [2.003, 4.173, 24.968], [-0.0, -0.091, 28.976], [-0.0, 1.362, 30.961], [2.003, 2.789, 30.982], [2.003, 4.166, 28.953]]}, "run_times": ["r²SCAN+rVV10 relaxation of a strained layer in VASP, 2 runs (4 atoms): 36 to 137 s each on 16 vCPUs (AMD EPYC).", "r²SCAN and HSE06 levels of a strained layer in VASP, 2 runs (4 atoms): 35 to 386 s each on 16 vCPUs (AMD EPYC, Intel Xeon).", "r²SCAN levels of a strained layer, without and with spin–orbit coupling, in VASP, 2 runs (4 atoms): 33 to 52 s each on 16 vCPUs (AMD EPYC, Intel Xeon).", "r²SCAN relaxation of the superlattice in VASP (32 atoms): 498 s on 16 vCPUs (Intel Xeon)."]}